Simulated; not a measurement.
{"formula": "Na3Pa2PuTe6", "space_group": "C2/m", "property": "Bader charges", "method": {"name": "r²SCAN+rVV10, with Bader's analysis of the density", "program": "our DFT code", "known_error": "In our tests on over 100 crystals, our DFT code's and VASP's mean charges of an element differed by 0.01 e in the median, and by about 0.3 e at most, in perchlorates, where our DFT code's match a calculation with all the electrons."}, "notes": ["A Bader charge is not an oxidation state: in a salt it's usually smaller, and in an alloy it also counts how the atoms share the space.", "Our own script averages the atoms' charges, and gives any maximum of the density on a bond between two like atoms of a non-metal or metalloid to those atoms.", "The values leave out spin–orbit coupling.", "The remaining notes are on the crystal's structure and ground state.", "Few compounds of Pa have been made, so a missing competing phase is likelier than usual.", "A partly filled 5f shell has several states in r²SCAN, and a calculation can end in one that is up to 0.1 eV per atom above the lowest, with another gap and another ranking of the magnetic orders.", "The ground state's moments on protactinium and plutonium are the spins alone, without the orbital moments that spin–orbit coupling brings. The real moments on protactinium and plutonium, and their order, may be quite different, or they may vanish.", "The ground state's band edges weren't searched for again with spin–orbit coupling, so its gap with that may be too wide. The ground state's two gaps alone don't show whether spin–orbit coupling has inverted the bands.", "r²SCAN+rVV10 can choose the wrong magnetic order, or give one to a crystal that really has none."], "caution": "The crystal's structure or ground state is in some doubt; see the notes after the results.", "values": {"mean_charges_e": {"Na": 0.85, "Pa": 1.78, "Pu": 1.44, "Te": -1.26}, "mean_basin_volumes_Å3": {"Na": 10.0, "Pa": 24.2, "Pu": 23.9, "Te": 46.4}}, "structure": {"cell": {"a": 7.605, "b": 13.172, "c": 8.007, "beta": 108.46}, "sites": [["Na", "2a", 0, 0, 0], ["Na", "4g", 0, 0.3353, 0], ["Pa", "4h", 0, 0.1668, 0.5], ["Pu", "2d", 0, 0.5, 0.5], ["Te", "4i", 0.2426, 0, 0.7434], ["Te", "8j", 0.2504, 0.3307, 0.7433]], "relaxed_in": "r²SCAN+rVV10", "starting_structure": "a calculated one from the Alexandria database"}, "ground_state": {"method": "r²SCAN+rVV10", "program": "our DFT code", "energy_above_hull_meV_per_atom": 13, "magnetic_order": "antiferromagnetic", "kind_of_order_is_decided_in_this_method": false}, "notes_on_the_results": {"notes": ["The remaining notes are on the crystal's structure and ground state.", "The magnetic order is undecided, since the lowest states are too close to rank with confidence.", "In r²SCAN+rVV10, a gap as narrow as this crystal's is often half the real one, or less."]}, "run_times": {"this_property": ["Our DFT code, r²SCAN+rVV10 single point with Bader charges (24 atoms, 147 k-points, spin-polarised): 7.4 min on 16 vCPUs (Intel Xeon)."]}}